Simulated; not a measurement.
{"formula": "Zn2PdCl8", "space_group": "C2/m", "property": "refractive index and optical absorption", "method": {"name": "r²SCAN+rVV10 by independent particles, moved to HSE06's gap, without excitons, local fields, phonons or spin–orbit coupling", "program": "dft", "known_error": "In our tests on 54 crystals with direct gaps over 1.2 eV, it missed the refractive index measured below the gap by 3% on average, while Abbe numbers were about a quarter too high, and absorption near the edge was often only half the measured."}, "notes": ["Local fields would lower the index and the absorption most for light polarised perpendicular to its chains.", "The onsets share the error of HSE06's gap. We have no test on such crystals, and in our tests on nine compounds of Pd, Pt or Ir without moments, none an oxide, fluoride or chloride, HSE06 missed the measured gap by 0.3 eV on average, either way.", "Coordinates of k are in the reciprocal axes of the conventional cell.", "The remaining notes are on the crystal's structure and ground state.", "In our tests on compounds of Rh, Ir, Pd, Pt or Au with oxygen or a halogen, the gap in r²SCAN+rVV10 was typically 30 to 50% narrower than HSE06's, which may itself be too wide."], "values": {"refractive_index_at_long_wavelengths": 2.45, "electronic_permittivity": 5.98, "refractive_index_at_589_nm": 3.63, "refractive_index_at_589_nm_by_polarisation": {"at 29° from a": 2.95, "along b": 3.63, "at 30° from c": 4.21}, "birefringence_at_long_wavelengths": 0.396, "birefringence_at_589_nm": 1.262, "abbe_number": null, "onset_of_direct_absorption_at_1_per_μm_eV": 2.18, "onset_above_band_gap_eV": 0.11, "onset_of_direct_absorption_at_10_per_μm_eV": 2.22, "direct_absorption_at_589_nm_per_μm": 0, "efficiency_of_an_ideal_solar_cell_0.5_μm_thick_by_direct_absorption_percent": 17.8}, "structure": {"cell": {"a": 12.909, "b": 6.826, "c": 5.993, "beta": 91.65}, "sites": [["Zn", "4i", 0.1627, 0, 0.443], ["Pd", "2a", 0, 0, 0], ["Cl", "4i", 0.1599, 0, 0.8247], ["Cl", "4i", 0.3279, 0, 0.3774], ["Cl", "8j", 0.0671, 0.2374, 0.2471]], "relaxed_in": "r²SCAN+rVV10", "starting_structure": "a calculated one from the Alexandria database"}, "ground_state": {"method": "r²SCAN+rVV10", "program": "dft", "energy_above_hull_meV_per_atom": 66, "magnetic_order": "none"}, "notes_on_the_results": {"notes": ["Every transition is moved up by 0.75 eV, which makes the least direct gap 2.18 eV, as in HSE06. The band gap in HSE06 is 2.07 eV, and without phonons nothing is absorbed between the two.", "The transition across r²SCAN+rVV10's least direct gap, at a point near k = (0.58, 0, −0.21), is weak: its Kane energy 2|p|²/m is 0.13 eV, as a mean over polarisations. No transition at that point up to 3.0 eV higher has a mean Kane energy of 1 eV. But absorption is strong just above that gap, so the transition across the least direct gap doesn't describe the edge.", "The polarisations' onsets lie close together: their spread, from where one reaches 1 per μm to where all do, is 0.02 eV.", "Up to 9 eV, the mean ε₂, smoothed by 0.1 eV, has peaks of 21 at 2.5 eV, 3.2 at 3.6 eV, 3.0 at 5.4 eV and 2.3 at 8.1 eV.", "The mean index doesn't rise from 656 nm to 486, where it is 3.10 and 2.92, so it has no Abbe number.", "Sunlight (AM1.5G) offers 13.1 mA/cm² above the band gap of 2.07 eV, of which a film 500 nm thick on a mirror, with no reflection at its front, absorbs 11.0 by direct transitions. With only the radiative loss of a perfect absorber with that gap, a film's efficiency would be 17.8%."]}, "run_times": {"this_property": ["HSE06 single point with band energies (11 atoms, 64 k-points, bands at 5 k-points): 39 s on 16 vCPUs (Intel Xeon).", "r²SCAN+rVV10 single point with independent-particle optics (11 atoms, 72 k-points, 36-point k-mesh for the optics, 103 bands, k·p interpolation between the k-points): 58 s on 4 vCPUs (Intel Xeon).", "r²SCAN+rVV10 single point with independent-particle optics (11 atoms, 72 k-points, 1 k-point for the optics, 22 empty bands): 41 s on 4 vCPUs (Intel Xeon).", "Together these used 17 vCPU-minutes."]}}